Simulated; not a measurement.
{"formula": "CsRbHgBr4", "space_group": "P2_1/m", "property": "refractive index and optical absorption", "method": {"name": "r²SCAN+rVV10 by independent particles, moved to HSE06's gap, without excitons, local fields, phonons or spin–orbit coupling", "program": "dft", "known_error": "In our tests on 54 crystals with direct gaps over 1.2 eV, it missed the refractive index measured below the gap by 3% on average, while Abbe numbers were about a quarter too high, and absorption near the edge was often only half the measured."}, "notes": ["If p, d or f levels of Hg form a band edge, spin–orbit coupling mixes them, which can shrink the spread between polarisations.", "The onsets share the error of HSE06's gap. In our tests on 150 semiconductors to which it gave 1 to 4 eV, HSE06 missed the measured gap by 0.3 eV on average, and was up to about 1 eV too narrow in ionic ones.", "The remaining notes are on the crystal's structure and ground state.", "The gap of a halide in r²SCAN+rVV10 is typically 25 to 35% too narrow, by our tests."], "caution": "Some of these results are doubtful; see the notes after them.", "structure": {"cell": {"a": 7.048, "b": 7.673, "c": 10.414, "beta": 111.94}, "sites": [["Cs", "2e", 0.2076, 0.25, 0.4144], ["Rb", "2e", 0.3057, 0.25, 0.9628], ["Hg", "2e", 0.6949, 0.25, 0.7863], ["Br", "2e", 0.9167, 0.25, 0.6369], ["Br", "2e", 0.8821, 0.25, 0.059], ["Br", "4f", 0.4447, 0.519, 0.7305]], "relaxed_in": "r²SCAN+rVV10", "starting_structure": "a calculated one from the Alexandria database"}, "values": {"refractive_index_at_long_wavelengths": 1.82, "electronic_permittivity": 3.3, "refractive_index_at_589_nm": 1.88, "refractive_index_at_589_nm_by_polarisation": {"at 42° from a": 1.85, "along b": 1.88, "at 21° from c": 1.89}, "birefringence_at_long_wavelengths": 0.035, "birefringence_at_589_nm": 0.039, "abbe_number": 18, "onset_of_direct_absorption_at_1_per_μm_eV": 3.43, "onset_above_band_gap_eV": 0.03, "onset_of_direct_absorption_at_10_per_μm_eV": 3.91, "direct_absorption_at_589_nm_per_μm": 0, "efficiency_of_an_ideal_solar_cell_0.5_μm_thick_by_direct_absorption_percent": 1.5}, "ground_state": {"method": "r²SCAN+rVV10", "program": "dft", "energy_above_hull_meV_per_atom": 7, "magnetic_order": "none"}, "notes_on_the_results": {"notes": ["Every transition is moved up by 0.73 eV, which makes the least direct gap 3.39 eV, as in HSE06. That is also its band gap.", "The transition across r²SCAN+rVV10's least direct gap, at Γ, is allowed: its Kane energy 2|p|²/m is 1.68 eV, as a mean over polarisations.", "Some polarisation reaches 1 per μm at 3.39 eV, and at 3.87 eV all of them do, a spread of 0.48 eV. The first polarisation lies along b and the last at 6° from c, 90° apart.", "Up to 10 eV, the mean ε₂, smoothed by 0.1 eV, has peaks of 2.5 at 4.7 eV, 1.7 at 6.1 eV, 4.2 at 8.3 eV and 3.9 at 9.0 eV.", "Spin–orbit coupling, which is left out, narrows the least direct gap by 0.07 eV, and may move the onsets by as much."]}, "run_times": {"this_property": ["HSE06 single point with band energies (14 atoms, 24 k-points, bands at 3 k-points): 21 s on 32 vCPUs (Intel Xeon).", "r²SCAN+rVV10 single point with independent-particle optics (14 atoms, 36 k-points, 154 bands, k·p interpolation between the k-points): 2.4 min on 4 vCPUs (Intel Xeon).", "r²SCAN+rVV10 single point with independent-particle optics (14 atoms, 36 k-points, 1 k-point for the optics, 35 empty bands): 63 s on 4 vCPUs (Intel Xeon).", "Together these used 25 vCPU-minutes."]}}